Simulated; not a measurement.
{"series": "W(CO)*, on the clean faces of conductors", "what_changes": "the face", "about": "These values are gathered from the members' own records, and the series may have further members that aren't given here. A pair of members is compared in the methods that have both. The methods disagree on it if two put it in opposite orders, each by more than any stated margin, and it's otherwise too close to tell if one is within that margin. Signs are counted likewise. A percentage is null where the mean size is within the margin. Agreement between methods doesn't show that they're right.", "quantities": [{"quantity": "the energy of W(solid) + CH4(g) + H2O(g) → W(CO)* + 3 H2(g), in eV", "methods_and_checks": ["Plane-wave PAW DFT. rev-vdW-DF2 made the structures and vibrations, from starts that learned potentials proposed, and r²SCAN+rVV10, optB88-vdW and RPBE are single points on those structures. optB88-vdW is close kin to rev-vdW-DF2, so their agreement shows little, and RPBE has no dispersion, so it binds large fragments too weakly. A star marks what is adsorbed. Each fragment is alone in its cell on a clean face, where a film that grows is crowded and rough. Energies are electronic, with no zero-point energy unless they say so. Against 9 binding energies of H, O and small molecules on Ru, Rh and Ir, derived from measurements, the mean absolute error was 0.33 eV (29% of the mean size) in rev-vdW-DF2, 0.49 (43%) in r²SCAN+rVV10, 0.33 (29%) in optB88-vdW and 0.29 (25%) in RPBE. In rev-vdW-DF2, all of them were too strong. RPBE's error is mostly that of NH₃ and two alkanes, which it binds too weakly or not at all. In rev-vdW-DF2, 7 differences between them of over 0.2 eV (0.61 on average) were 25% off, and 100% had the right sign. So rev-vdW-DF2 missed our pass mark (0.2 eV and 25%, with differences under 50% off and 85% right in sign). Trends between faces are barely tested. No measured case had a halogen, a precursor or a large ligand, or was on Mo or a compound. In all 26 whole reactions that were checked against tabulated enthalpies (of metal halides, carbonyls and RuO₄), all four methods put the way from the gaseous precursor to the film too far uphill, by a mean 1.6 to 1.9 eV a molecule (47% to 57% of the mean size). Their spread doesn't show this error, and how it's shared among the steps is unknown."], "members": [{"member": "W(110)", "rev-vdW-DF2": 1.95, "r²SCAN+rVV10": 2.1, "optB88-vdW": 1.82, "RPBE": 2.26}, {"member": "tetragonal WSi₂(112)", "rev-vdW-DF2": 2.03, "r²SCAN+rVV10": 2.25, "optB88-vdW": 1.94, "RPBE": 2.15}], "agreement": {"margin": 0.05, "all methods but RPBE": {"on_each_member's_sign": {"agree": 2, "disagree": 0}, "on_each_pair's_order": {"agree": 1, "disagree": 0}}, "all methods": {"on_each_member's_sign": {"agree": 2, "disagree": 0}, "on_each_pair's_order": {"agree": 0, "disagree": 1}}, "r²SCAN+rVV10 against rev-vdW-DF2": {"on_each_member's_sign": {"agree": 2, "disagree": 0}, "on_each_pair's_order": {"agree": 1, "disagree": 0}, "mean_difference": 0.185, "mean_absolute_difference_as_percent_of_the_mean_size": 9.3, "mean_absolute_difference_in_changes_between_members_as_percent_of_their_mean_size": 87.5}, "optB88-vdW against rev-vdW-DF2": {"on_each_member's_sign": {"agree": 2, "disagree": 0}, "on_each_pair's_order": {"agree": 1, "disagree": 0}, "mean_difference": -0.11, "mean_absolute_difference_as_percent_of_the_mean_size": 5.5, "mean_absolute_difference_in_changes_between_members_as_percent_of_their_mean_size": 50.0}, "RPBE against rev-vdW-DF2": {"on_each_member's_sign": {"agree": 2, "disagree": 0}, "on_each_pair's_order": {"agree": 0, "disagree": 1}, "mean_difference": 0.215, "mean_absolute_difference_as_percent_of_the_mean_size": 10.8, "mean_absolute_difference_in_changes_between_members_as_percent_of_their_mean_size": 237.5}}}]}